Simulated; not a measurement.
{"material": "amorphous SiO₂/largely crystalline HfO₂ with an oxide layer of 50% Tc and 50% Y, at 3.6×10¹⁴ cations/cm²", "family": "thinner and thicker dipole layers between amorphous silica and largely crystalline hafnia", "design": {"dopant": "Tc", "codopant": "Y", "share": 50, "cations": 4}, "added_cations_1e14_per_cm2": {"Tc": 1.81, "Y": 1.81}, "method": "Learned potentials made this structure. NEP89 quenched the two films, and PET-MAD relaxed them, and then, with every mass set to 25 u, melted the middle of the stack at 5000 K, held it at 3200 K for 4.5 ps, cooled it to 1400 K in 9 ps and then to 100 K, and relaxed it. r²SCAN at 500 eV (PAW, Γ point, dipole correction) then relaxed it for up to 12 steps, towards 0.12 eV/Å. Atoms tagged 0 stayed where the potentials put them, and those tagged 2 moved as one body. The undoped stacks' and crystalline oxides' values were calculated beforehand in the DFT code, with the same PAW files. A threshold shift is the vacuum step of a blank, which is the same stack with a layer of HfO₂, less this stack's. In trials with Tc alone, at eight cations a cell, no chain of bonds joined the silica to the hafnia in 8 of 11 cells. The shift of such a cell is that of two separate faces with the oxide between them, and not of a bonded gate stack. The blank's layer has as many cations as this one. What HSE06 adds to the blank is taken from a blank with eight. No cell was tested for whether bonds still join the silica to the hafnia.", "check_against_measurements": "At this dose the method failed its check. With La, Al and Y, mean shifts from the blank were 0.165 V off, where predicting no shift gives 0.166, though the three came out in the measured order. From the stack with no layer, which wasn't the check's zero, they were 0.05 V off. The measured values were interpolated or scaled from other doses, and the other elements and quantities are unchecked at this one. No measured shift was compared for Tc. Measured with Y alone, in other stacks: −0.14 V for 0.1 nm of its oxide, and −0.22 V for 0.7 nm (Zheng et al., IEEE Transactions on Electron Devices, 2022).", "limits": "There is no silicon channel, gate metal or fixed charge, and the layer was put at the interface by hand. The potentials have no explicit long-range electrostatics. PET-MAD's energies favour large dipoles more than r²SCAN's do, so it probably exaggerates differences between layers. The slab's free faces can set its gap. The melt's height is fixed by an assumed volume for each oxide, which the added thickness mostly repeats.", "note": "This is one small glass. Its step scatters from glass to glass by 0.6 to 1.2 V, depending on the layer, so only the mean of many is a prediction. A state's shares are as the DFT code divides it among the atoms, and another division would give other shares.", "zero_of_the_shifts": "The blank only adds HfO₂ to HfO₂, which should shift nothing, yet its vacuum step lies 0.21 ± 0.05 V from that of the stack with no layer, for an unknown cause. So the zero of these shifts is unsure by about that much, and those from the blank were mostly more negative than the measured ones.", "threshold_shift_of_all_cells_V": {"mean": -0.266, "standard_error": 0.083, "cells": 114, "mean_from_the_stack_with_no_layer": -0.044}, "r2SCAN": {"vacuum_step_hafnia_less_silica_eV": -1.636, "slab_gap_eV": 2.013, "highest_filled_state_shares": {"O": 0.95, "Si": 0.0, "Hf": 0.05, "Tc": 0.0, "Y": 0.0}, "lowest_empty_state_shares": {"O": 0.48, "Si": 0.0, "Hf": 0.03, "Tc": 0.49, "Y": 0.01}, "threshold_shift_V": -0.839, "largest_force_left_eV_per_angstrom": 0.262, "dopants": {"Tc": {"effective_coordination_number": 4.21, "oxygen_bond_angstrom": 1.743, "share_of_its_oxygens_on_Si": 0.0, "share_of_its_oxygens_on_Hf": 0.56}, "Y": {"effective_coordination_number": 5.49, "oxygen_bond_angstrom": 2.281, "share_of_its_oxygens_on_Si": 0.4, "share_of_its_oxygens_on_Hf": 0.4}}, "Si_O_Si_bridges": 46, "oxygens_on_one_Si": 4, "O_O_bonds": 0}, "structure_from_the_learned_potentials": {"cell_angstrom": [10.5, 10.5, 29.0], "elements": "O O O O O O Si Si Si O O O Si O Si Si Si Si O O O O O Si O O O Si O O Si O O O Si O O O Si O O Si O O O O O Si Si O Si O O O O O Si O O Si O Si O Si Si Si O O Si O O O O Hf Hf O Hf Hf O O Hf O O O Hf O O O O O O O Hf O Hf O O O O O Hf Hf O O O Hf Hf Hf O Hf O Hf O O O Hf O Hf O O O O O Hf O O O O O Hf O O Hf O Hf O O O Hf O O Hf Hf O O O Tc O Y Tc O O O O O O O Y", "tags": "11001100000011010001100001110101101101101100000100001011100001010101011112222112122221212122212121222122211211112112121221211112221211111111221211111111111111", "positions_angstrom": [[8.736, 6.378, 13.041], [2.945, 5.442, 10.736], [2.245, 6.961, 6.175], [9.739, 0.756, 5.388], [0.798, 1.029, 11.28], [7.314, 10.066, 10.165], [4.377, 3.445, 6.956], [8.325, 4.834, 6.736], [2.793, 5.748, 7.103], [3.972, 4.904, 6.324], [1.731, 2.239, 9.026], [9.006, 8.667, 5.716], [5.002, 0.371, 12.268], [1.497, 9.126, 12.237], [6.05, 4.673, 8.964], [7.832, 0.184, 11.592], [5.438, 9.182, 6.792], [8.047, 7.608, 6.513], [8.058, 1.578, 7.159], [1.45, 3.406, 11.311], [3.62, 7.924, 10.778], [2.16, 9.079, 7.925], [0.265, 2.458, 6.965], [9.608, 6.411, 8.747], [4.755, 3.789, 8.516], [7.15, 3.875, 9.929], [5.59, 1.777, 19.208], [0.349, 9.995, 11.475], [3.973, 8.956, 6.117], [9.755, 2.777, 9.884], [6.451, 1.424, 7.036], [8.25, 1.647, 14.604], [5.443, 4.273, 14.042], [10.213, 9.863, 7.595], [9.595, 5.641, 11.913], [7.916, 1.792, 11.423], [1.187, 9.284, 5.518], [5.424, 5.954, 9.788], [4.266, 3.224, 13.638], [9.506, 5.06, 7.849], [9.457, 6.132, 10.341], [2.046, 4.767, 11.875], [5.422, 9.258, 8.435], [1.712, 4.614, 7.575], [3.032, 2.526, 6.842], [6.487, 8.022, 6.386], [5.645, 2.652, 6.324], [3.857, 6.514, 9.951], [9.346, 2.083, 6.299], [3.34, 6.514, 8.415], [2.411, 8.58, 6.389], [6.914, 4.845, 7.583], [2.626, 0.386, 15.679], [8.411, 7.38, 8.122], [0.312, 9.383, 10.009], [6.569, 10.472, 12.633], [0.773, 2.342, 10.343], [0.404, 7.352, 8.518], [8.251, 6.157, 5.799], [1.647, 2.975, 7.597], [6.047, 0.08, 6.233], [3.038, 8.473, 12.267], [5.942, 1.275, 8.569], [8.391, 3.164, 10.726], [10.173, 9.781, 5.974], [5.876, 10.429, 9.467], [8.738, 3.546, 5.815], [4.844, 0.292, 10.652], [0.667, 8.96, 8.539], [8.897, 4.137, 11.928], [3.123, 7.245, 13.281], [4.664, 1.909, 12.756], [7.134, 4.239, 18.007], [2.07, 4.494, 22.08], [9.068, 4.487, 22.086], [0.319, 0.352, 21.788], [0.324, 7.077, 23.181], [1.935, 3.022, 16.084], [5.427, 6.994, 20.056], [7.322, 5.603, 21.801], [7.159, 8.366, 19.481], [7.322, 0.354, 21.795], [5.573, 5.933, 23.612], [0.303, 3.074, 21.597], [3.82, 1.824, 23.181], [4.131, 5.611, 17.49], [2.069, 0.684, 23.598], [5.416, 4.211, 19.95], [5.567, 3.122, 23.565], [5.298, 9.768, 15.646], [2.079, 8.377, 23.544], [3.838, 8.326, 21.592], [0.315, 1.825, 23.18], [0.408, 3.777, 17.765], [3.829, 7.079, 23.18], [2.163, 9.335, 20.05], [9.074, 8.374, 23.558], [3.106, 4.33, 13.065], [2.075, 5.937, 23.604], [2.062, 3.124, 23.547], [5.574, 9.739, 22.076], [0.642, 8.144, 19.409], [9.07, 0.679, 23.606], [3.823, 0.354, 21.786], [5.579, 8.375, 23.556], [9.277, 0.054, 18.144], [6.786, 8.106, 16.239], [5.573, 4.488, 22.089], [5.678, 7.794, 17.779], [5.764, 5.676, 18.601], [9.22, 1.556, 19.538], [3.97, 8.391, 19.542], [5.565, 0.679, 23.604], [10.314, 1.116, 16.676], [3.058, 3.202, 17.756], [7.318, 1.825, 23.188], [5.605, 9.588, 19.983], [9.07, 9.738, 22.079], [2.015, 1.647, 19.678], [9.077, 5.932, 23.61], [3.828, 3.075, 21.599], [0.182, 6.373, 18.366], [3.826, 5.601, 21.796], [9.03, 5.275, 17.913], [9.053, 9.243, 19.89], [2.476, 7.101, 18.99], [8.079, 1.877, 17.351], [9.061, 3.122, 23.564], [7.316, 3.072, 21.603], [2.072, 9.743, 22.072], [3.733, 9.869, 17.966], [0.32, 5.6, 21.795], [7.309, 2.749, 19.332], [0.325, 9.353, 17.954], [3.78, 2.598, 19.527], [7.735, 9.391, 17.609], [8.697, 4.09, 16.005], [7.819, 6.558, 18.947], [2.14, 5.295, 18.089], [0.188, 2.831, 15.028], [0.318, 8.324, 21.595], [7.326, 7.079, 23.187], [0.406, 2.787, 19.558], [7.328, 8.323, 21.598], [3.066, 8.115, 15.913], [3.496, 2.726, 14.958], [9.134, 2.312, 15.848], [5.874, 6.929, 14.904], [3.822, 6.005, 14.858], [3.661, 9.681, 16.251], [8.104, 6.603, 16.316], [0.709, 5.611, 12.288], [3.972, 9.738, 12.81], [2.05, 4.988, 15.986], [9.111, 4.191, 19.787], [9.282, 10.034, 12.026], [2.066, 4.307, 19.92], [7.453, 5.411, 14.469]]}, "structure_after_r2SCAN": {"cell_angstrom": [10.5, 10.5, 29.0], "elements": "O O O O O O Si Si Si O O O Si O Si Si Si Si O O O O O Si O O O Si O O Si O O O Si O O O Si O O Si O O O O O Si Si O Si O O O O O Si O O Si O Si O Si Si Si O O Si O O O O Hf Hf O Hf Hf O O Hf O O O Hf O O O O O O O Hf O Hf O O O O O Hf Hf O O O Hf Hf Hf O Hf O Hf O O O Hf O Hf O O O O O Hf O O O O O Hf O O Hf O Hf O O O Hf O O Hf Hf O O O Tc O Y Tc O O O O O O O Y", "tags": "11001100000011010001100001110101101101101100000100001011100001010101011112222112122221212122212121222122211211112112121221211112221211111111221211111111111111", "positions_angstrom": [[8.74, 6.464, 12.946], [2.958, 5.427, 10.735], [2.245, 6.961, 6.175], [9.739, 0.756, 5.388], [0.775, 1.04, 11.275], [7.322, 10.056, 10.145], [4.377, 3.445, 6.956], [8.325, 4.834, 6.736], [2.793, 5.748, 7.103], [3.972, 4.904, 6.324], [1.731, 2.239, 9.026], [9.006, 8.667, 5.716], [5.009, 0.332, 12.247], [1.502, 9.136, 12.219], [6.05, 4.673, 8.964], [7.838, 0.183, 11.567], [5.438, 9.182, 6.792], [8.047, 7.608, 6.513], [8.058, 1.578, 7.159], [1.43, 3.417, 11.292], [3.605, 7.923, 10.732], [2.16, 9.079, 7.925], [0.265, 2.458, 6.965], [9.608, 6.411, 8.747], [4.755, 3.789, 8.516], [7.145, 3.893, 9.94], [5.537, 1.972, 18.982], [0.347, 10.001, 11.467], [3.973, 8.956, 6.117], [9.751, 2.806, 9.886], [6.451, 1.424, 7.036], [8.645, 1.569, 14.031], [5.408, 4.207, 14.005], [10.213, 9.863, 7.595], [9.61, 5.653, 11.889], [7.891, 1.791, 11.371], [1.187, 9.284, 5.518], [5.425, 5.95, 9.796], [4.221, 3.157, 13.631], [9.506, 5.06, 7.849], [9.466, 6.104, 10.322], [2.043, 4.761, 11.867], [5.422, 9.258, 8.435], [1.712, 4.614, 7.575], [3.032, 2.526, 6.842], [6.487, 8.022, 6.386], [5.645, 2.652, 6.324], [3.858, 6.504, 9.943], [9.346, 2.083, 6.299], [3.34, 6.514, 8.415], [2.411, 8.58, 6.389], [6.914, 4.845, 7.583], [2.679, 0.125, 15.152], [8.411, 7.38, 8.122], [0.328, 9.398, 10.001], [6.58, 10.456, 12.61], [0.764, 2.348, 10.335], [0.404, 7.352, 8.518], [8.251, 6.157, 5.799], [1.647, 2.975, 7.597], [6.047, 0.08, 6.233], [3.027, 8.452, 12.216], [5.942, 1.275, 8.569], [8.386, 3.177, 10.725], [10.173, 9.781, 5.974], [5.884, 10.427, 9.457], [8.738, 3.546, 5.815], [4.846, 0.277, 10.636], [0.667, 8.96, 8.539], [8.865, 4.156, 11.95], [3.096, 7.209, 13.204], [4.639, 1.849, 12.751], [7.228, 4.326, 17.744], [2.092, 4.712, 21.815], [9.089, 4.706, 21.821], [0.34, 0.57, 21.524], [0.345, 7.295, 22.917], [1.833, 3.07, 15.97], [5.427, 7.175, 19.741], [7.343, 5.821, 21.537], [7.21, 8.562, 19.18], [7.343, 0.572, 21.53], [5.594, 6.152, 23.348], [0.324, 3.292, 21.333], [3.841, 2.042, 22.916], [4.174, 5.732, 17.244], [2.09, 0.902, 23.334], [5.536, 4.417, 19.71], [5.588, 3.34, 23.301], [5.386, 9.737, 15.338], [2.1, 8.595, 23.28], [3.859, 8.544, 21.328], [0.336, 2.043, 22.916], [0.347, 4.085, 17.566], [3.85, 7.297, 22.916], [2.204, 9.556, 19.78], [9.096, 8.592, 23.294], [3.085, 4.278, 13.049], [2.096, 6.155, 23.34], [2.083, 3.342, 23.283], [5.595, 9.957, 21.812], [0.69, 8.376, 19.128], [9.092, 0.897, 23.341], [3.844, 0.572, 21.522], [5.6, 8.594, 23.291], [9.364, 0.238, 17.806], [6.904, 8.182, 15.925], [5.594, 4.706, 21.824], [5.806, 7.928, 17.474], [5.831, 5.851, 18.307], [9.092, 1.819, 19.133], [3.992, 8.602, 19.271], [5.586, 0.897, 23.339], [10.65, 1.59, 16.584], [3.025, 3.382, 17.57], [7.339, 2.043, 22.923], [5.65, 9.769, 19.694], [9.091, 9.956, 21.814], [1.922, 1.829, 19.449], [9.098, 6.15, 23.345], [3.849, 3.293, 21.335], [0.194, 6.608, 18.153], [3.847, 5.819, 21.532], [9.073, 5.464, 17.71], [9.097, 9.516, 19.598], [2.509, 7.321, 18.686], [8.239, 1.605, 16.608], [9.082, 3.34, 23.299], [7.337, 3.29, 21.338], [2.093, 9.961, 21.808], [3.745, 10.032, 17.626], [0.341, 5.818, 21.531], [7.188, 2.978, 19.22], [0.405, 9.541, 17.63], [3.678, 2.739, 19.314], [7.9, 9.441, 17.288], [8.654, 4.025, 15.529], [7.854, 6.72, 18.742], [2.136, 5.489, 17.847], [0.332, 2.9, 14.56], [0.339, 8.543, 21.331], [7.347, 7.297, 22.923], [0.31, 2.994, 19.296], [7.349, 8.541, 21.333], [3.192, 8.009, 15.823], [3.432, 2.643, 14.932], [9.289, 2.379, 15.343], [5.907, 6.937, 14.714], [3.847, 5.974, 14.764], [3.746, 9.615, 15.943], [8.137, 6.588, 16.105], [0.711, 5.612, 12.276], [4.001, 9.673, 12.767], [2.01, 5.052, 15.801], [9.146, 4.426, 19.618], [9.278, 10.022, 12.005], [2.094, 4.496, 19.672], [7.388, 5.403, 14.212]]}, "run_times": ["melt and quench of 2 cells with the learned potential PET-MAD, 64 runs (158 atoms): 2,080 to 5,128 s each on 4 vCPUs (AMD EPYC, Intel Xeon).", "r²SCAN relaxation, 128 runs (158 atoms): 125 to 677 s each on 16 vCPUs (AMD EPYC, Intel Xeon).", "HSE06 single point, 3 runs (158 atoms): 720 to 1,061 s each on 16 vCPUs (AMD EPYC)."]}